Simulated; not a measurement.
{"formula": "Mg2SnGeP4", "space_group": "I-4", "property": "core-level shift in X-ray photoemission", "of": {"line": "Ge 3d", "reference": "germanium, in space group 227"}, "method": {"name": "r²SCAN without spin–orbit coupling, with a core electron taken out of one atom in a supercell of 64 atoms, and the valence electrons relaxed (ΔSCF). Our own script subtracts the reference crystal's result", "program": "VASP 6.6.1, with our DFT code and pydefect 0.10.1 for a charged supercell's images", "known_error": "In our tests on 31 lines of mostly covalent crystals with a gap and no oxygen or halogen, it missed the measured shifts by 0.3 eV on average, usually too high, and by about 0.9 in diamond, AlN and ZnS, while in ionic oxides most shifts were about 1 eV too high."}, "notes": ["The hole leaves the supercell charged. The screening part includes a correction of +0.22 eV for its periodic images, with the electrons' permittivity of 8.1 to 8.7 that our DFT code gives in r²SCAN.", "Counted from the valence band's top, as the known error's measurements of such crystals are too, a shift tells as much of that top as of the atom's charge. Counted from the Fermi level, as most spectra are, the line would lie higher by up to that top's real distance from the conduction band. The top is r²SCAN's, whose error differs between kinds of state, so a small shift between two crystals with unlike tops may be the functional's.", "The reference is counted from its valence band's top, so the shift is higher than it would be from its Fermi level, by up to its gap. The reference's hole is corrected for its periodic images, and that is subtracted with it.", "A positive shift is a higher binding energy than the reference's. The initial-state part is from the level's depth in the ground state, and the screening part is positive where the hole is screened less well than in the reference. Satellites, vibrations and surfaces are left out.", "The level's depth is from the crystal's own cell, and the screening part from two runs of the supercell with the same settings, with the hole and without. There the hole's atom is a species of its own, and the others may have softer PAW files.", "The reference was calculated at its measured structure.", "The remaining notes are on the crystal's structure and ground state.", "The gap in r²SCAN is typically 20 to 30% too narrow, by our tests."], "structure": {"cell": {"a": 5.827, "c": 11.085}, "sites": [["Mg", "2a", 0, 0, 0], ["Mg", "2c", 0, 0.5, 0.25], ["Sn", "2b", 0, 0, 0.5], ["Ge", "2d", 0, 0.5, 0.75], ["P", "8g", 0.2329, 0.2652, 0.6309]], "relaxed_in": "r²SCAN", "starting_structure": "a calculated one from the Open Quantum Materials Database"}, "values": {"binding_energy_from_the_valence_band_top_eV": 29.39, "binding_energy_shift_eV": 0.03, "initial_state_part_eV": -0.22, "screening_part_eV": 0.25, "counted_from": "the valence band's top", "reference_counted_from": "the valence band's top"}, "ground_state": {"method": "r²SCAN", "program": "our DFT code", "energy_above_hull_meV_per_atom": 7, "magnetic_order": "none"}, "run_times": {"this_property": ["Our DFT code, r²SCAN DFPT permittivity and Born charges with their ground state (8 atoms, 5×5×5 k-mesh, further k-points of its own for the field's response): 25 s on 16 vCPUs (AMD EPYC).", "pydefect, image-charge correction, 2 runs: 2 to 3 s each on 4 vCPUs (AMD EPYC).", "Our DFT code, r²SCAN DFPT permittivity and Born charges with their ground state (2 atoms, 9×9×9 k-mesh, further k-points of its own for the field's response): 6 s on 4 vCPUs (AMD EPYC).", "Its runs, timed or not, include those on its reference."]}}